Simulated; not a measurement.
{"step": "CH3CHCH* → CH2CHCH* + H*", "face": "tetragonal WSi₂(112)", "about": "Part of a network of reactions for the thermal atomic layer deposition of WSi2 on itself. The slab was cut from the crystal at rev-vdW-DF2's lattice (a = 3.226, c = 7.858 Å), and is 8.4 Å thick, with its lowest 57% of atoms held and Si outermost. In rev-vdW-DF2 it had the lowest surface energy of 19 endings of 9 low-index faces that aren't polar, each in its smallest cell, at chemical potentials midway between those of the film's equilibria with its two neighbouring solids. In rev-vdW-DF2's tests of this slab with Cl, CO and an adatom, a finer k-mesh than the energies' moved an energy of adsorption by up to 0.005 eV (0.3%), a wider cell (where the site was the same) by 0.04 eV (2.4%), and more held layers by 0.09 eV (5.5%), where the percentages are of those energies' mean size. Its outer atoms shift off their symmetric places, in patterns that lie within 0.02 eV a cell of one another. The film is taken to be this form of the crystal, though it may grow in another, or be amorphous.", "method": "Plane-wave PAW DFT in our DFT code. rev-vdW-DF2 made the structures and vibrations, from starts that learned potentials proposed, and r²SCAN+rVV10, optB88-vdW and RPBE are single points on those structures. optB88-vdW is close kin to rev-vdW-DF2, so their agreement shows little, and RPBE has no dispersion, so it binds large fragments too weakly. A star marks what is adsorbed. Each fragment is alone in its cell on a clean face, where a film that grows is crowded and rough. Energies are electronic, with no zero-point energy unless they say so. The slab is W24Si60, with its lowest 48 atoms held, in a cell of 1.24 nm² by 25 Å, with a dipole correction. Its k-mesh is 2×2 shifted for structures and 3×3 for energies, which are extrapolated from a Gaussian smearing of 0.2 eV. Each energy had a search for lower electronic states. rev-vdW-DF2's also tested for a magnet, and the other methods have spin only where it found one. Wavenumbers are with the slab held still, so by the reduced mass the stretch of a bond to one of its atoms is too low, by up to about half where that atom is much the lighter. Reactants and products are each at their lowest found, and apart, from runs that aren't among those timed here. Atoms count as bonded within 1.22 times the sum of their covalent radii plus 0.1 Å, and hollows of different stacking aren't told apart.", "search": "The learned potential PET-MAD began 18 scans and 40 guesses with the bonds half made, and refined the lowest, which it also tried at 24 other places. Another learned potential climbed from 32 copies of the lowest tops. DFT tried 4 of the lowest paths, and a lower one may exist. Moves between sites and conformers are taken to be faster than the step. One calculator jumped between all these structures, which is the likely cause of any warning on its trajectory's energy.", "known_errors": ["Against 15 barriers of small molecules on Ru, Rh, Ir and NiAl, derived from measurements (three are those of functionals that match molecular beams, one of them RPBE), the mean absolute error was 0.41 eV (46% of the mean size) in rev-vdW-DF2, 0.50 (55%) in r²SCAN+rVV10, 0.35 (39%) in optB88-vdW and 0.16 (18%) in RPBE. On average rev-vdW-DF2 put the 7 from the gas 0.56 eV (77%) too low, the 5 splittings on the surface 0.29 eV (31%) too low and the 3 recombinations 0.28 eV (22%) too high. In rev-vdW-DF2, 29 differences between them of over 0.2 eV (0.87 on average) were 58% off, and 86% had the right sign. So rev-vdW-DF2 missed our pass mark (0.2 eV and 25%, with differences under 50% off and 85% right in sign). RPBE met it. Trends between faces are barely tested. No measured case had a halogen, a precursor or a large ligand, or was on Mo or a silicide.", "A random 162 steps were searched again on PET-MAD alone, about three times as hard and from another seed. In rev-vdW-DF2 its top was over 0.1 eV lower (about 14% of a typical barrier) in 24, and that much higher in 11. Only 10 of the lower ones were converged saddles that lead to the products, and those were at most 0.5 eV lower.", "As a test of the program alone, VASP made r²SCAN+rVV10 single points on the same structures for 1099 steps of smaller fragments without spin. Its barriers differed from our DFT code's by a mean 0.004 eV (0.6% of their mean size), and by at most 0.03."], "outcome": "The top is a saddle that was converged on DFT's forces, with a negative curvature along its mode. DFT relaxations from its two sides gave the structures before and after it. Those could stop at 0.05 eV/Å, so either may be a shelf and no true minimum.", "top_above_the_reactants_eV": {"rev-vdW-DF2": 0.68, "r²SCAN+rVV10": 0.66, "optB88-vdW": 0.75, "RPBE": 1.04, "range": "0.38 eV, 49% of their mean size (0.09 eV without RPBE)"}, "reaction_energy_eV": {"rev-vdW-DF2": -0.39, "r²SCAN+rVV10": -0.56, "optB88-vdW": -0.29, "RPBE": 0.08, "range": "0.64 eV, 194% of their mean size (0.27 eV without RPBE)", "signs": "differ, but only by RPBE's"}, "rates": {"about": "By transition-state theory, at kT/h over the highest in free energy of the top and the two sides, with no tunnelling, diffusion or count of equivalent paths. Where two fragments meet, a constant is per site, and is to be multiplied by both coverages. The adsorbate's atoms vibrate harmonically on a rigid slab, with imaginary modes and those under 50 cm⁻¹ raised to that, which understates the entropy of what is loosely bound.", "°C": [200, 300, 400], "forward": {"rev-vdW-DF2_zero_point_change_to_the_top_eV": -0.15, "rev-vdW-DF2_prefactor_over_the_top_at_300_°C_per_s": "3.5e+11", "log10_rate_constant_per_s": {"rev-vdW-DF2": [5.8, 6.8, 7.6], "r²SCAN+rVV10": [6.1, 7.1, 7.8], "optB88-vdW": [5.2, 6.3, 7.1], "RPBE": [2.0, 3.7, 4.9], "range": [4.1, 3.4, 2.9], "range_without_RPBE": [0.9, 0.8, 0.7]}}, "backward": {"rev-vdW-DF2_zero_point_change_to_the_top_eV": -0.06, "rev-vdW-DF2_prefactor_over_the_top_at_300_°C_per_s": "2.7e+13", "log10_rate_constant_per_s": {"rev-vdW-DF2": [2.6, 4.6, 6.0], "r²SCAN+rVV10": [1.1, 3.3, 4.9], "optB88-vdW": [3.0, 4.9, 6.2], "RPBE": [3.8, 5.5, 6.7], "range": [2.7, 2.2, 1.8], "range_without_RPBE": [1.9, 1.6, 1.3]}}}, "in_rev-vdW-DF2": {"apart": {"CH3CHCH*": "C to 1 Si", "CH2CHCH*": "C to 1 Si and 1 W; C to 1 W; C to 1 Si", "H*": "H to 1 Si"}, "along_the_path": {"before": {"eV_against_the_top_on_the_structures_mesh": -0.57, "parting_C5–H8_Å": 1.1, "bonded": "C to 1 Si"}, "top": {"eV_against_the_top_on_the_structures_mesh": 0.0, "parting_C5–H8_Å": 1.54, "bonded": "C to 1 Si and 1 W; H to 1 Si"}, "after": {"eV_against_the_top_on_the_structures_mesh": -0.31, "parting_C5–H8_Å": 2.71, "bonded": "C to 1 Si and 1 W; H to 1 Si"}}, "at_the_top": {"bonds_to_the_slab_Å": {"C1–Si(s)": [1.82], "C1–W(s)": [2.61], "H8–Si(s)": [1.67]}, "own_bonds_Å": {"C1–H2": 1.1, "C1–C3": 1.42, "C3–H4": 1.1, "C3–C5": 1.39, "C5–H6": 1.09, "C5–H7": 1.09}, "bader_charge_e": -1.16, "bader_charges_e": {"C1": -0.92, "H2": 0.04, "C3": -0.01, "H4": 0.02, "C5": -0.07, "H6": 0.03, "H7": 0.04, "H8": -0.28}, "work_function_eV": {"clean": 4.63, "with_it": 4.4}, "d_band_centre_of_the_bonded_atoms_when_clean_eV": -0.31, "largest_move_of_a_slab_atom_Å": 0.2, "wavenumbers_cm-1": "809i 74 188 227 309 322 395 584 675 765 846 923 964 1027 1150 1193 1207 1288 1409 1517 3011 3020 3022 3110", "structure_Å": "C1 0.00 0.00 1.22; H2 -0.69 0.80 1.52; C3 1.18 -0.15 1.99; H4 1.79 -1.05 1.84; C5 1.71 0.88 2.77; H6 1.05 1.69 3.10; H7 2.58 0.69 3.40; H8 2.36 1.79 1.70; W(s) 0.76 0.71 -1.18; Si(s) -0.62 -1.19 -0.01; Si(s) 2.57 2.24 0.11"}}, "run_times": ["a search for a fragment's poses with the learned potential PET-MAD (92 atoms): 510 s on 16 vCPUs (AMD EPYC).", "a search for a step's saddles with the learned potential PET-MAD (92 atoms): 1,265 s on 16 vCPUs (AMD EPYC).", "rev-vdW-DF2 search for a saddle and its ends in our DFT code, with the learned potential PET-MAD choosing the steps, 2 runs (92 atoms): 853 to 1,074 s each on 16 vCPUs (AMD EPYC, Intel Xeon).", "rev-vdW-DF2 relaxation of a slab in our DFT code (84 atoms): 26 s on 16 vCPUs (AMD EPYC).", "rev-vdW-DF2 single point on a slab in our DFT code, with a search for lower electronic states, 3 runs (84 to 92 atoms): 16 to 604 s each on 16 vCPUs (AMD EPYC, Intel Xeon).", "r²SCAN+rVV10 single point on a slab in our DFT code, with a search for lower electronic states, 2 runs (84 to 92 atoms): 82 to 134 s each on 16 vCPUs (AMD EPYC).", "optB88-vdW single point on a slab in our DFT code, with a search for lower electronic states, 2 runs (84 to 92 atoms): 29 to 37 s each on 16 vCPUs (AMD EPYC).", "RPBE single point on a slab in our DFT code, with a search for lower electronic states, 2 runs (84 to 92 atoms): 19 to 36 s each on 16 vCPUs (AMD EPYC).", "searches for saddles and their ends with a learned potential, and not DFT (92 atoms): 21 s on one shared H100.", "rev-vdW-DF2 force constants of an adsorbate by finite differences in our DFT code, 2 runs (92 atoms): 275 to 450 s each on 16 vCPUs (AMD EPYC, Intel Xeon)."]}